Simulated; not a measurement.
{"series": "Permittivity and gap: perovskite SrMO₃ with 2 La for Sr and 1 Sr vacancy in 8 formula units, in the lowest arrangement found, stress-free", "what_changes": "M", "about": "These values are gathered from the members' own records, and the series may have further members that aren't given here. A pair of members is compared in the methods that have both. The methods disagree on it if two put it in opposite orders, each by more than any stated margin, and it's otherwise too close to tell if one is within that margin. Signs are counted likewise. A percentage is null where the mean size is within the margin. Agreement between methods doesn't show that they're right.", "quantities": [{"quantity": "1000 over the mean static permittivity", "methods_and_checks": [{"for": ["Hf", "Zr"], "about": "DFT in VASP at 0 K, in small ordered cells, from structures that the learned potential PET-MAD proposed. Each functional has its own relaxations. A ferroelectric cell's permittivity is that of one frozen domain. So a dopant or strain that makes it more polar can lower it here, and yet raise it at room temperature, by bringing the Curie point nearer. No such permittivity has a check against measurements. Of the checks against measurements that bear on such cells, r²SCAN+rVV10 passed 2 and missed 1, as the members' records say. It missed the check of changes with doping and alloying. A doped cell is one arrangement in one shape of cell, either of which can decide the sign of a change."}, {"for": ["Ti"], "about": "DFT in VASP at 0 K, in small ordered cells, from structures that the learned potential PET-MAD proposed. Each functional has its own relaxations. A ferroelectric cell's permittivity is that of one frozen domain. So a dopant or strain that makes it more polar can lower it here, and yet raise it at room temperature, by bringing the Curie point nearer. No such permittivity has a check against measurements. Of the checks against measurements that bear on such cells, r²SCAN+rVV10 passed 2 and missed 3, as the members' records say. It missed the check of changes with doping and alloying. A doped cell is one arrangement in one shape of cell, either of which can decide the sign of a change. Undoped SrTiO₃ is slightly ferroelectric here in r²SCAN+rVV10 and PBEsol, but not in the LDA, so a change that undoes this can raise its permittivity. The real crystal isn't polar even when cold, because of its ions' quantum motion, which is left out here."}], "members": [{"member": "Hf", "note": "As the cell repeats, its added La atoms form endless rows of sites under 4 Å apart. By formal charges, its ions' shifts give a polarisation in µC/cm² of 2.9 in r²SCAN+rVV10, 3.5 in PBEsol and 3.7 in the LDA.", "r²SCAN+rVV10": 37.3, "PBEsol": 34.5, "LDA": 36.5}, {"member": "Ti", "note": "As the cell repeats, its added La atoms form endless rows of sites under 4 Å apart. Its own record lists a doubt.", "r²SCAN+rVV10": 2.1, "PBEsol": 1.2, "LDA": 4.6}, {"member": "Zr", "note": "As the cell repeats, its added La atoms form endless rows of sites under 4 Å apart. By formal charges, its ions' shifts give a polarisation in µC/cm² of 3.8 in r²SCAN+rVV10, 4.4 in PBEsol and 4.6 in the LDA. Its own record lists a doubt.", "r²SCAN+rVV10": 30.7, "PBEsol": 28.4, "LDA": 31.6}], "agreement": {"margin": 0.5, "all methods": {"on_each_member's_sign": {"agree": 3, "disagree": 0}, "on_each_pair's_order": {"agree": 3, "disagree": 0}}, "PBEsol against r²SCAN+rVV10": {"on_each_member's_sign": {"agree": 3, "disagree": 0}, "on_each_pair's_order": {"agree": 3, "disagree": 0}, "mean_difference": -2.0, "mean_absolute_difference_as_percent_of_the_mean_size": 8.6, "mean_absolute_difference_in_changes_between_members_as_percent_of_their_mean_size": 5.4}, "LDA against r²SCAN+rVV10": {"on_each_member's_sign": {"agree": 3, "disagree": 0}, "on_each_pair's_order": {"agree": 3, "disagree": 0}, "mean_difference": 0.867, "mean_absolute_difference_as_percent_of_the_mean_size": 6.0, "mean_absolute_difference_in_changes_between_members_as_percent_of_their_mean_size": 9.4}}}, {"quantity": "the permittivity between fields of ±1 MV/cm along the most polarisable axis", "methods_and_checks": [{"for": ["Hf", "Zr"], "about": "DFT in VASP at 0 K, in small ordered cells, from structures that the learned potential PET-MAD proposed. Each functional has its own relaxations. For such cells it has no check against measurements. A doped cell is one arrangement in one shape of cell, either of which can decide the sign of a change."}, {"for": ["Ti"], "about": "DFT in VASP at 0 K, in small ordered cells, from structures that the learned potential PET-MAD proposed. Each functional has its own relaxations. Of the checks against measurements that bear on such cells, r²SCAN+rVV10 passed none and missed 1, as the members' records say. A doped cell is one arrangement in one shape of cell, either of which can decide the sign of a change."}], "members": [{"member": "Hf", "note": "As the cell repeats, its added La atoms form endless rows of sites under 4 Å apart.", "r²SCAN+rVV10": 28.7, "PBEsol": 31.5, "LDA": 30.3}, {"member": "Ti", "note": "As the cell repeats, its added La atoms form endless rows of sites under 4 Å apart. Its own record lists a doubt.", "r²SCAN+rVV10": 201.0, "PBEsol": 224.0, "LDA": 169.0}, {"member": "Zr", "note": "As the cell repeats, its added La atoms form endless rows of sites under 4 Å apart. Its own record lists a doubt.", "r²SCAN+rVV10": 35.3, "PBEsol": 38.4, "LDA": 35.0}], "agreement": {"margin": 5.1, "all methods": {"on_each_member's_sign": {"agree": 3, "disagree": 0}, "on_each_pair's_order": {"agree": 2, "disagree": 0, "too_close_to_tell": 1}}, "PBEsol against r²SCAN+rVV10": {"on_each_member's_sign": {"agree": 3, "disagree": 0}, "on_each_pair's_order": {"agree": 3, "disagree": 0}, "mean_difference": 9.63, "mean_absolute_difference_as_percent_of_the_mean_size": 10.9, "mean_absolute_difference_in_changes_between_members_as_percent_of_their_mean_size": 11.7}, "LDA against r²SCAN+rVV10": {"on_each_member's_sign": {"agree": 3, "disagree": 0}, "on_each_pair's_order": {"agree": 2, "disagree": 0, "too_close_to_tell": 1}, "mean_difference": -10.2, "mean_absolute_difference_as_percent_of_the_mean_size": 12.8, "mean_absolute_difference_in_changes_between_members_as_percent_of_their_mean_size": 19.5}}}, {"quantity": "the gap, in eV", "methods_and_checks": ["DFT in VASP at 0 K, in small ordered cells, from structures that the learned potential PET-MAD proposed. Each functional has its own relaxations, but for the hybrids and any G₀W₀, which are on the r²SCAN+rVV10 structures. Of the checks against measurements that bear on such cells, HSE06 passed 1 and missed none, as the members' records say. A doped cell is one arrangement in one shape of cell, either of which can decide the sign of a change."], "members": [{"member": "Hf", "note": "As the cell repeats, its added La atoms form endless rows of sites under 4 Å apart.", "r²SCAN+rVV10": 4.77, "PBEsol": 4.16, "LDA": 4.12, "HSE06": 5.89, "dielectric-dependent hybrid": 6.39}, {"member": "Ti", "note": "As the cell repeats, its added La atoms form endless rows of sites under 4 Å apart. Its own record lists a doubt.", "r²SCAN+rVV10": 2.53, "PBEsol": 2.14, "LDA": 2.15, "HSE06": 3.65, "dielectric-dependent hybrid": 3.55}, {"member": "Zr", "note": "As the cell repeats, its added La atoms form endless rows of sites under 4 Å apart. Its own record lists a doubt.", "r²SCAN+rVV10": 4.32, "PBEsol": 3.76, "LDA": 3.78, "HSE06": 5.4, "dielectric-dependent hybrid": 5.79}], "agreement": {"margin": 0.02, "all methods": {"on_each_member's_sign": {"agree": 3, "disagree": 0}, "on_each_pair's_order": {"agree": 3, "disagree": 0}}, "PBEsol against r²SCAN+rVV10": {"on_each_member's_sign": {"agree": 3, "disagree": 0}, "on_each_pair's_order": {"agree": 3, "disagree": 0}, "mean_difference": -0.52, "mean_absolute_difference_as_percent_of_the_mean_size": 13.4, "mean_absolute_difference_in_changes_between_members_as_percent_of_their_mean_size": 9.8}, "LDA against r²SCAN+rVV10": {"on_each_member's_sign": {"agree": 3, "disagree": 0}, "on_each_pair's_order": {"agree": 3, "disagree": 0}, "mean_difference": -0.523, "mean_absolute_difference_as_percent_of_the_mean_size": 13.5, "mean_absolute_difference_in_changes_between_members_as_percent_of_their_mean_size": 12.1}, "HSE06 against r²SCAN+rVV10": {"on_each_member's_sign": {"agree": 3, "disagree": 0}, "on_each_pair's_order": {"agree": 3, "disagree": 0}, "mean_difference": 1.11, "mean_absolute_difference_as_percent_of_the_mean_size": 28.6, "mean_absolute_difference_in_changes_between_members_as_percent_of_their_mean_size": 1.8}, "dielectric-dependent hybrid against r²SCAN+rVV10": {"on_each_member's_sign": {"agree": 3, "disagree": 0}, "on_each_pair's_order": {"agree": 3, "disagree": 0}, "mean_difference": 1.37, "mean_absolute_difference_as_percent_of_the_mean_size": 35.4, "mean_absolute_difference_in_changes_between_members_as_percent_of_their_mean_size": 26.8}}}]}